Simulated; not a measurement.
{"formula": "NbGe", "space_group": "P2_13", "property": "orbital make-up of the electronic states", "method": {"name": "r²SCAN, with Löwdin's projections of the states", "program": "our DFT code", "known_error": "In our tests on 61 crystals, our DFT code and VASP agreed within 0.05 eV on a centre and 1 point on a share nine times in ten, but another choice of orbitals often changes a share by 10 to 60% of itself, and typically moves a centre by 0.1 eV, or by 0.3 for an early metal's d and 0.7 for a metal's p."}, "notes": ["Our DFT code projects the states on free atoms' orbitals, made orthogonal by Löwdin's method, and our own script averages over energy, so counts and shares are approximate.", "A shell's centre is the mean energy of the middle 80% of its filled states, over all its element's atoms, and its marks are the means around their 10% and 90% points. Its count includes its share of the bonds, so a formally empty shell has one too.", "Energies are from the Fermi level, and states are counted down to −17 eV. A shell may have gaps between its marks, so its centre is a mean and needn't be a level. Weight in a distant band can pull a mark far out, and the centre too.", "Densities of states are of both spins, and are converged to about 5%, except beside narrow peaks and in dips. Those at the Fermi level are averaged over about 0.1 eV, so beside a steep edge they take in its tail.", "The rest of the states lies in shells that aren't named, such as most elements' outer s, or in no orbital, as between the atoms. Most metals' empty p shells aren't projected on, so their neighbours' counts and shares take in part of that weight."], "values": {"filled_shells": {"Nb 4d": {"electrons_per_atom": 4.3, "centre_eV": -2.15, "lower_mark_eV": -6.2, "upper_mark_eV": -0.5}, "Ge 4s": {"electrons_per_atom": 1.3, "centre_eV": -8.69, "lower_mark_eV": -10.5, "upper_mark_eV": -4.4}, "Ge 4p": {"electrons_per_atom": 2.7, "centre_eV": -2.97, "lower_mark_eV": -6.3, "upper_mark_eV": -0.8}}, "states_at_the_fermi_level_per_eV_per_atom": 0.38, "mean_states_per_eV_per_atom_in_ranges_from_the_fermi_level": {"−1.5 to 0 eV": 0.87, "−0.3 to 0 eV": 0.57, "0 to 0.3 eV": 0.32, "0 to 1.5 eV": 0.52}, "shares_at_the_fermi_level_percent": {"Nb 4d": 75, "Ge 4p": 20, "Ge 4s": 2, "the rest": 3}, "states_at_the_fermi_level_per_eV_per_atom_of_its_element": {"Nb 4d": 0.58, "Ge 4s": 0.013, "Ge 4p": 0.15}}, "structure": {"cell": {"a": 5.136}, "sites": [["Nb", "4a", 0.111, 0.111, 0.111], ["Ge", "4a", 0.4033, 0.4033, 0.4033]], "relaxed_in": "r²SCAN", "starting_structure": "a calculated one from the Alexandria database"}, "ground_state": {"method": "r²SCAN", "program": "our DFT code", "energy_above_hull_meV_per_atom": 69, "magnetic_order": "none"}, "notes_on_the_results": {"notes": ["Within 1.5 eV of the Fermi level the density of states, per eV and atom and averaged over about 0.1 eV, is highest (1.52) at −1.40 eV. It stays above half of that from −1.63 to −0.83 eV. Within 1.5 eV of the Fermi level it is lowest (0.31) at +0.15 eV."]}, "run_times": {"this_property": ["Our DFT code, r²SCAN single point with density of states (8 atoms, 7×7×7 k-mesh, 13×13×13 k-mesh for the density of states): 37 s on 4 vCPUs (AMD EPYC)."]}}